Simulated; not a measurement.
{"formula": "Sb2P5O16", "space_group": "Pc", "property": "vacancy", "of": {"defect": "Sb vacancy", "charge": 0}, "method": {"name": "r²SCAN supercell, relaxed in a fixed cell", "program": "dft", "known_error": "In 25 pure metals the vacancy's energy was 0.3 eV from the measured one on average and up to 1.1 eV off, and five vacancies other than O's in compounds with a gap were 0.2 to 1.1 eV too low; no alloy or metallic compound was checked, and of magnetic compounds only two oxides, whose O vacancies were 0.3 and 0.9 eV too high."}, "notes": ["Only the neutral defect was calculated, though in a crystal with a gap a charged one may cost less.", "An element's sites are numbered in the order in which the structure lists them.", "The values leave out spin–orbit coupling.", "The remaining notes are on the crystal's structure and ground state.", "r²SCAN can choose the wrong magnetic order, or give one to a crystal that really has none."], "caution": "The crystal's structure or ground state is in some doubt; see the notes after the results.", "values": {"formation_energy_with_its_atom_put_in_its_element_eV": null, "element_as": null, "change_of_net_moment_muB": null}, "structure": {"cell": {"a": 7.311, "b": 10.575, "c": 10.509, "beta": 111.26}, "sites": [["Sb", "2a", 0, 0.1222, 0], ["Sb", "2a", 0.4669, 0.3652, 0.3994], ["P", "2a", 0.1912, 0.102, 0.3428], ["P", "2a", 0.3269, 0.3908, 0.0564], ["P", "2a", 0.5838, 0.0455, 0.3632], ["P", "2a", 0.6064, 0.1911, 0.7445], ["P", "2a", 0.6705, 0.3302, 0.99], ["O", "2a", 0.0754, 0.0586, 0.4285], ["O", "2a", 0.1043, 0.0502, 0.1966], ["O", "2a", 0.1806, 0.2867, 0.9921], ["O", "2a", 0.2208, 0.2438, 0.3459], ["O", "2a", 0.2987, 0.502, 0.9588], ["O", "2a", 0.3386, 0.4313, 0.198], ["O", "2a", 0.4003, 0.0312, 0.41], ["O", "2a", 0.5308, 0.0488, 0.7351], ["O", "2a", 0.5096, 0.2545, 0.6133], ["O", "2a", 0.542, 0.3317, 0.0815], ["O", "2a", 0.5373, 0.2468, 0.8615], ["O", "2a", 0.5958, 0.1752, 0.3156], ["O", "2a", 0.7026, 0.4571, 0.9437], ["O", "2a", 0.7531, 0.0115, 0.9798], ["O", "2a", 0.8302, 0.188, 0.8021], ["O", "2a", 0.8505, 0.2524, 0.0705]], "relaxed_in": "r²SCAN", "starting_structure": "a calculated one from the Materials Project"}, "ground_state": {"method": "r²SCAN", "program": "dft", "energy_above_hull_meV_per_atom": 54, "magnetic_order": "ferromagnetic", "kind_of_order_is_decided_in_this_method": false}, "notes_on_the_results": {"notes": ["Its energy isn't settled. Of the 62 atoms over 5.0 Å away, it moves 6 by more than the 0.5 Å that is allowed. The largest such move is O's 0.96 Å, so the supercell may be too small for it, or the crystal unstable. The crystal itself has a lower form, into which the defect lets it relax. With the atom put back, the supercell of 92 atoms relaxes to 23 meV per atom under the crystal, or 2.13 eV in all. There O has moved furthest, by 0.81 Å, and to within 0.1 Å the space group is P1. In a supercell of 92 atoms that repeats every 10.5 Å, the calculation gave 5.30 eV for the vacancy on Sb2, against rhombohedral Sb (space group R-3m). The vacancy is set against the supercell relaxed without it, which lies 2.13 eV under the undistorted crystal. The cell's net moment changed by −3.00 μB. A lone vacancy's energy in this crystal may be very different, so nothing here counts as a value. A learned potential (PET-OMat) finds the crystal itself ready to distort, as DFT does, so DFT started from the undistorted crystal. There was no general search for other minima, and one may be lower. Eight further starting structures for DFT, on one of the sites, had a new bond between two of the vacancy's anions, or one anion moved into the empty site. Those gave no clearly lower form.", "The remaining notes are on the crystal's structure and ground state.", "The magnetic order is undecided, since the lowest states are too close to rank with confidence.", "The gap depends on the order: in r²SCAN and on the same k-points, another state, with opposed spins and no net moment, has a gap that is 0.15 eV wider.", "Where a spin is spread over several atoms, as here, the gap in r²SCAN was typically about half of HSE06's in our tests.", "By the formula's charges, its Sb has a partly filled s shell, so in the real crystal those ions may split into two valences, and have no moments. In our tests the lowest forms of BaBiO₃, SrBiO₃ and BiO₂ had two Bi sites and no moments."]}, "run_times": {"this_property": ["The learned potential PET-OMat, relaxations of a supercell with a vacancy (91 atoms, 2 defect positions): 2.2 min on 16 vCPUs (Intel Xeon).", "r²SCAN relaxation in a fixed cell, 12 runs (12 k-points, spin-polarised): from 6.2 min (91 atoms, 18 steps) to 15 min (91 atoms, 46 steps) on 16 vCPUs, summing to 1.7 h.", "r²SCAN single point, 3 runs (24 k-points): from 41 s (46 atoms, spin-polarised) to 2.3 min (91 atoms, spin-polarised) on 16 vCPUs (AMD EPYC), summing to 4.4 min.", "Together these used 29 vCPU-hours.", "Its runs, timed or not, include those on the perfect crystal, but not any shared ones behind its element's energy."]}}